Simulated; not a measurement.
{"conductor": "TiN (rock salt)", "boundary": "Σ31 (7-32)[11-2] symmetric tilt boundary", "disorientation_deg": 52.2, "series": ["The resistance of grain boundaries in TiN (rock salt): symmetric tilt about [11-2]", "The resistance of the Σ31 (7-32)[11-2] symmetric tilt boundary in cubic conductors"], "method": "Landauer transmission at zero bias between two semi-infinite perfect crystals, from plane-wave PAW DFT in our DFT code, in r²SCAN, PBEsol and LAK (the meta-GGA of Lebeda, Aschebrock and Kümmel), all on one structure. The junction's potential comes from a slab of 356 atoms, with about 15 Å or more of each crystal, k-points that span 57 Å or more, Fermi–Dirac occupations at 300 K and no search for lower electronic states. Each crystal's potential comes from a bulk run of its own. The plane waves fade out smoothly around 510 eV in r²SCAN, 480 eV in PBEsol and 570 eV in LAK. The conductance per area, G, is averaged over the electrons' energies at 300 K, with the atoms at rest, and is summed over 210 inequivalent k-points in r²SCAN, which the program refined. With G₁ and G₂ the perfect crystals' ballistic conductances, the specific resistance is 1/G − (1/G₁ + 1/G₂)/2, a formula that takes the arriving electrons' directions to be randomised. 1 fΩ m² is 10⁻¹⁵ Ω m². In r²SCAN, PBEsol and LAK we left out the program's second self-consistent run, at 300 K and on refined k-points.", "structure_found_by": "The clean boundary is flat, ordered and at 0 K. 709 trials on interatomic potentials, ranked by the learned potential PET-MAD, proposed its forms, at the crystal's own composition. r²SCAN relaxed the best in a periodic bicrystal, whose boundaries are about 12 Å apart, and this is the lowest that ended soundly, or the simplest that ties with it. It was then set between two perfect crystals at r²SCAN's lattice, which were held at the offset of that bicrystal's grains, and r²SCAN relaxed the 18 Å between them again, in a slab with about 7 Å or more of each.", "tests": "On 15 ordered grain boundaries in 11 conductors, 25 Å of each crystal in the slab changed the resistance by at most 0.5%. Relaxing a region about 10 Å thicker around each of those boundaries changed its resistance by at most 2%. As a second code, SIESTA with TBtrans repeated 200 of our smaller ordered boundaries in PBEsol, on the same structures and by the same formula. Of those, 95 had a guest, and 183 were drawn at random. It gave no result on 2 more. Our DFT code's whole resistance differed from SIESTA's by a median 1.3%, and by at most 20%.", "lab_check": "We found no usable measurement of the resistance of a boundary or fault in such a compound. On elemental metals' clean boundaries this method missed its lab check, as in earlier studies, since real polycrystals resisted up to several times as much.", "doubts": ["Some of these results are doubtful; see the notes after them."], "results": {"r²SCAN": {"specific_resistance_fOhm_m2": 1.68, "conductance_per_fOhm_m2": 0.4025, "perfect_crystal's_ballistic_conductance_per_fOhm_m2": 1.24, "percent_of_channels_reflected": 67.7, "program's_estimate_of_the_k_sum's_error_in_the_conductance_percent": 0.7}, "PBEsol": {"specific_resistance_fOhm_m2": 1.63, "conductance_per_fOhm_m2": 0.4114, "perfect_crystal's_ballistic_conductance_per_fOhm_m2": 1.24, "percent_of_channels_reflected": 66.9, "program's_estimate_of_the_k_sum's_error_in_the_conductance_percent": 0.7}, "LAK": {"specific_resistance_fOhm_m2": 1.71, "conductance_per_fOhm_m2": 0.3988, "perfect_crystal's_ballistic_conductance_per_fOhm_m2": 1.25, "percent_of_channels_reflected": 68.0, "program's_estimate_of_the_k_sum's_error_in_the_conductance_percent": 0.7}}, "range_across_methods_as_percent_of_their_mean": 4.8, "resistivity_that_one_such_boundary_across_a_line_every_10_nm_would_add_uOhm_cm": {"r²SCAN": 16.8, "PBEsol": 16.3, "LAK": 17.1}, "copper_calculated_likewise": {"boundary": "Σ5 (210)[001] symmetric tilt boundary", "specific_resistance_fOhm_m2": {"r²SCAN": 0.142, "PBEsol": 0.14, "LAK": 0.146}, "this_boundary's_over_that": {"r²SCAN": 12, "PBEsol": 12, "LAK": 12}}, "the_boundary": {"about": "In r²SCAN, for the clean boundary in the periodic bicrystal. A bond joins unlike atoms within 2.64 Å. An atom is disturbed if its neighbours lie, as a root mean square, over a tenth of the shortest bond from their places in either grain.", "lattice_constants_A": [4.232, 4.232, 4.232], "energy_J_m2": 2.678, "excess_volume_A3_per_A2": 0.61, "repeat's_area_A2": 70.5, "the_boundary's_plane_is": "no mirror or glide plane", "disturbed_atoms_per_nm2": 59.6, "net_bonds_missing_per_nm2": 21.3, "shortest_distances_A": {"bicrystal": {"N–N": 2.48, "N–Ti": 1.93, "Ti–Ti": 2.6}, "bulk": {"N–N": 2.99, "N–Ti": 2.12, "Ti–Ti": 2.99}}}, "its_electrons": {"method": "r²SCAN", "percent_reflected_at_0.15_eV_below_the_Fermi_level_at_it_and_0.15_eV_above": [68, 68, 67], "least_and_most_Bader_charge_e": {"between_the_crystals": {"N": [-1.91, -1.53], "Ti": [1.35, 2.01]}, "in_the_lower_crystal": {"N": -1.83, "Ti": 1.83}}}, "structure": {"repeat_in_the_plane_A": [[5.1833, 0.0, 0.0], [-1.7278, 13.6046, 0.0]], "lower_crystal": {"fills_the_heights_below_A": 3.335, "vectors_A": [[-5.1833, 0.0, 0.0], [1.7278, -13.6046, 0.0], [0.8639, -2.8526, 0.2687]], "atoms_A": [["Ti", 0.92, 6.348, 4.545], ["N", 0.92, 9.639, 6.157]]}, "atoms_between_A": [["N", 0.92, 10.955, 3.465], ["Ti", 4.374, 4.147, 3.465], ["N", 1.78, 8.104, 3.726], ["Ti", 0.059, 1.298, 3.732], ["N", 2.647, 5.249, 3.997], ["Ti", -0.807, 12.054, 4.02], ["N", 3.517, 2.397, 4.281], ["Ti", 0.056, 9.206, 4.278], ["N", 2.651, 13.146, 4.555], ["Ti", 0.922, 6.349, 4.544], ["N", 3.515, 10.302, 4.823], ["Ti", 1.787, 3.495, 4.804], ["N", -0.815, 7.446, 5.065], ["Ti", 2.653, 0.638, 5.079], ["N", 0.059, 4.592, 5.338], ["Ti", 1.773, 11.385, 5.341], ["N", 0.93, 1.735, 5.629], ["Ti", 2.64, 8.547, 5.612], ["N", 0.066, 12.491, 5.913], ["Ti", 3.513, 5.688, 5.87], ["N", 0.913, 9.639, 6.155], ["Ti", 4.388, 2.838, 6.153], ["N", 1.777, 6.792, 6.402], ["Ti", -1.669, 13.573, 6.43], ["N", 2.658, 3.938, 6.687], ["Ti", -0.81, 10.734, 6.73], ["Ti", 0.034, 7.886, 6.926], ["N", 3.528, 1.079, 6.966], ["Ti", 0.925, 5.043, 7.214], ["N", 2.651, 11.822, 7.252], ["Ti", 1.822, 2.184, 7.518], ["N", 3.508, 8.98, 7.508], ["N", 4.373, 6.141, 7.751], ["Ti", 0.952, 12.932, 7.816], ["N", 0.074, 3.291, 8.029], ["Ti", 1.765, 10.063, 8.042], ["Ti", 2.615, 7.228, 8.261], ["N", 0.938, 0.417, 8.313], ["Ti", 3.505, 4.402, 8.578], ["N", 0.065, 11.151, 8.629], ["Ti", 4.419, 1.536, 8.824], ["N", 0.921, 8.316, 8.812], ["N", 1.792, 5.494, 9.096], ["Ti", 3.545, 12.221, 9.199], ["N", 2.685, 2.659, 9.367], ["Ti", -0.823, 9.39, 9.471], ["N", 1.793, 13.352, 9.643], ["Ti", 0.09, 6.562, 9.667], ["Ti", 0.898, 3.765, 9.856], ["N", 2.627, 10.481, 9.907], ["N", 3.507, 7.668, 10.143], ["Ti", 1.804, 0.959, 10.169], ["Ti", 0.903, 11.492, 10.495], ["N", 4.411, 4.854, 10.51], ["N", 0.096, 2.01, 10.746], ["Ti", 1.921, 8.825, 10.984], ["N", -0.764, 12.744, 10.98], ["Ti", 2.77, 6.058, 11.001], ["Ti", 3.626, 3.058, 11.157], ["N", 0.153, 9.757, 11.205], ["Ti", 4.388, 0.225, 11.367], ["N", 0.956, 7.03, 11.392], ["N", 2.776, 1.453, 12.205], ["Ti", 0.143, 5.539, 12.578], ["Ti", -0.499, 8.365, 12.587], ["Ti", 0.101, 13.303, 12.633], ["N", 3.626, 6.525, 12.661], ["Ti", 0.96, 2.504, 12.671], ["N", 2.757, 9.227, 12.694], ["N", 1.793, 12.251, 12.774], ["Ti", 3.353, 10.914, 13.489], ["N", 1.712, 4.244, 13.483], ["N", 0.825, 7.057, 13.87], ["Ti", 4.373, 0.268, 13.95], ["N", -0.057, 9.841, 14.012], ["Ti", 3.437, 3.198, 14.081], ["Ti", 2.584, 5.984, 14.238], ["N", -0.887, 12.743, 14.305], ["Ti", 1.689, 8.758, 14.48], ["N", -0.021, 2.049, 14.51], ["Ti", 0.825, 11.633, 14.754], ["N", 4.268, 4.846, 14.827], ["N", 3.38, 7.683, 15.178], ["Ti", 1.653, 0.916, 15.227], ["N", 2.56, 10.539, 15.293], ["Ti", 0.811, 3.75, 15.321], ["Ti", -0.077, 6.586, 15.618], ["N", 1.685, 13.391, 15.667], ["Ti", -0.917, 9.396, 15.866], ["N", 2.553, 2.674, 15.903], ["Ti", 3.434, 12.273, 16.157], ["N", 1.675, 5.515, 16.181], ["N", 0.813, 8.345, 16.425], ["Ti", 4.279, 1.59, 16.437], ["N", -0.038, 11.191, 16.682], ["Ti", 3.378, 4.411, 16.741], ["Ti", 2.518, 7.27, 17.014], ["N", 0.819, 0.454, 17.004], ["Ti", 1.69, 10.119, 17.182], ["N", -0.05, 3.329, 17.255], ["Ti", 0.846, 12.96, 17.501], ["N", 4.251, 6.163, 17.533], ["N", 3.397, 9.01, 17.784], ["Ti", 1.694, 2.233, 17.792], ["N", 2.553, 11.856, 18.051], ["Ti", 0.803, 5.065, 18.066], ["Ti", -0.063, 7.917, 18.324], ["N", 3.412, 1.115, 18.326], ["Ti", -0.922, 10.749, 18.594], ["N", 2.539, 3.972, 18.61], ["N", 1.663, 6.816, 18.878], ["Ti", 5.142, 0.013, 18.863], ["N", 0.818, 9.676, 19.109], ["Ti", 4.265, 2.862, 19.147], ["N", -0.048, 12.517, 19.39], ["Ti", 3.396, 5.719, 19.414], ["N", 0.817, 1.773, 19.666], ["Ti", 2.53, 8.573, 19.671], ["N", -0.057, 4.624, 19.944], ["Ti", 1.671, 11.424, 19.937], ["N", -0.92, 7.48, 20.21], ["Ti", 2.539, 0.672, 20.216], ["N", 3.403, 10.33, 20.469], ["Ti", 1.673, 3.528, 20.474], ["N", 2.541, 13.181, 20.737], ["Ti", 0.808, 6.387, 20.747], ["N", 3.401, 2.429, 21.016], ["Ti", -0.057, 9.233, 21.014], ["N", 2.533, 5.281, 21.294], ["Ti", -0.917, 12.083, 21.284], ["N", 1.673, 8.138, 21.556], ["Ti", -0.054, 1.329, 21.55]], "upper_crystal": {"fills_the_heights_above_A": 21.685, "vectors_A": [[5.1833, 0.0, 0.0], [-1.7278, 13.6046, 0.0], [-0.8639, 2.8526, 0.2687]], "atoms_A": [["Ti", 2.536, 7.257, 16.982], ["N", 2.536, 3.966, 18.594]]}}, "notes_on_the_results": {"doubts": ["In the transmission's longer slab r²SCAN leaves a force of 0.13 eV/Å on a relaxed atom."]}, "run_times": ["r²SCAN relaxation between two leads, in our DFT code (236 atoms): 809 s on 32 vCPUs (Intel Xeon).", "r²SCAN transmission in our DFT code (356 atoms): 327 s on one H100.", "PBEsol transmission in our DFT code (356 atoms): 295 s on one H100.", "LAK transmission in our DFT code (356 atoms): 357 s on one H100."]}